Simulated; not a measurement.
{"formula": "Ni3Rh2Pt3", "space_group": "Immm", "property": "magnetic ground state among collinear orders", "method": {"name": "r²SCAN", "program": "dft", "known_error": "On metals of V to Ni other than oxides and halides in our tests, it told rightly whether a magnet has a net moment or is an antiferromagnet in 82 of 96, made strong magnets' net moments 14% too large on average, and gave moments to 13 of 22 that have no magnetic order. Its competing phases and elements may have used any of our builds. Put on one zero, their energies agreed within 0.13 meV per atom in nine of ten, but about one magnetic run in fifty ended in another state."}, "notes": ["The moments are spins alone, and a site's is that within a sphere whose radius is about 0.4 of its atom's shortest bond.", "A label such as Ni1 counts that element's sites, in the structure's order.", "The values with spin–orbit coupling rest on a further run, with no atom moved and the spins started along c. All the others leave it out.", "Moments that are too large can reverse the polarisation's sign, as they do in iron.", "In our tests r²SCAN made most magnetic metals' net moments too large, a few by over half. A weak moment can be several times too large, and even a large one may not be real.", "The magnetic orders were compared without spin–orbit coupling, which is strong on Rh, and can change which is lowest."], "caution": "Some of these results are doubtful; see the notes after them.", "structure": {"cell": {"a": 3.682, "b": 3.793, "c": 15.317}, "sites": [["Ni", "2a", 0, 0, 0], ["Ni", "4j", 0.5, 0, 0.3744], ["Rh", "4i", 0, 0, 0.2517], ["Pt", "2c", 0.5, 0.5, 0], ["Pt", "4j", 0.5, 0, 0.1234]], "relaxed_in": "r²SCAN", "starting_structure": "a calculated one from the Alexandria database"}, "values": {"magnetic_order": "ferromagnetic", "kind_of_order_is_decided_in_this_method": true, "net_moment_μB_per_formula_unit": 5.71, "magnetisation_T": 0.62, "site_moments_μB": {"Ni1": 1.01, "Ni2": 1.03, "Rh": 0.9, "Pt1": 0.33, "Pt2": 0.39}, "spin_polarisation_at_fermi_level_percent": -51, "with_spin_orbit": {"sizes_of_spin_moments_μB": {"Ni": 1.01, "Rh": 0.9, "Pt": 0.37}, "net_spin_moment_μB_per_formula_unit": 5.66}, "without_it_on_the_same_k_points": {"sizes_of_spin_moments_μB": {"Ni": 1.03, "Rh": 0.94, "Pt": 0.38}, "net_spin_moment_μB_per_formula_unit": 5.82}, "list_of_orders": [{"order": "parallel spins", "energy_meV_per_magnetic_atom": 0}, {"order": "no moments", "energy_meV_per_magnetic_atom": 120}]}, "ground_state": {"method": "r²SCAN", "program": "dft", "energy_above_hull_meV_per_atom": 21}, "notes_on_the_results": {"notes": ["By their coarse meshes of k-points, the list's energies can be several meV off.", "The polarisation is averaged over about 0.1 eV, and is negative since it favours the minority spin.", "This is the lowest state found from 11 collinear starts. The list's distances and energies, per Ni or Rh atom, are from rougher runs with fewer k-points, on the structure relaxed from parallel spins. With the two compared states relaxed and with the full k-points, the best other state lies 109 meV per Ni or Rh atom higher."]}}